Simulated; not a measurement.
{"subject": "Diffusion of one Mn adatom on bare β-Mo₂N(001)", "series": ["Adatoms on bare β-Mo₂N(001), in which the adatom changes", "Mn adatoms on bare faces of compounds and semiconductors, in which the substrate changes"], "substrate": "The cell has Mo₆₄N₃₂ and one adatom, in 12.01 × 12.01 Å at 90°, and is 21.9 Å high. The slab was cut from the bulk crystal, with 4 atomic layers. The lowest 2 are held at the bulk's places. The best arrangements from annealing with the learned potential PET-MAD-S were at most 0.01 eV lower in DFT. Its lattice constants are r²SCAN+rVV10's. In r²SCAN+rVV10 this slab is slightly lower with weak magnetic moments, which may be an artefact of the functional. The clean slab was relaxed in each semilocal method, also from one random shake, which found nothing lower by over 0.02 eV.", "method": {"rev-vdW-DF2": "Plane-wave PAW in the DFT code, with a cutoff of 510 eV (the middle of a smooth one), 3 × 3 k-points centred on Γ, Gaussian smearing of 0.15 eV extrapolated to zero, and a dipole correction. Spin is collinear, with a free moment. Each site and saddle is converged to 0.03 eV/Å on DFT's own forces, and each saddle's DFT curvature along its path is negative or nearly zero, unless a doubt says otherwise. Forces had an SCF tolerance of 1e-6 eV an atom, which is looser than the default. Each energy had the default, and the program's search for lower electronic states. In a magnetic slab that search keeps the order of the slab's moments.", "r²SCAN+rVV10": "Converged in the same way in the same cell, with a cutoff of 510 eV. Its points began at rev-vdW-DF2's, and it had no search of its own for other sites or paths.", "RPBE": "Converged in the same way in the same cell, with a cutoff of 510 eV. Its points began at rev-vdW-DF2's, and it had no search of its own for other sites or paths.", "search": "The learned potential PET-OMat-S v1.0.0, corrected to this case's 50 rev-vdW-DF2 points, proposed the structures. From 9 unlike places it found 2 sites and traced 2 paths between sites. Exchange with the surface's atoms isn't covered. Every energy here is DFT's, but which sites a saddle joins, and the stability of each point in other directions, rest on that corrected potential.", "left_out": "The energies have no zero-point or thermal part, and no spin–orbit coupling. The cell is neutral, and the surface has no defects but those named."}, "known_errors": ["Against 87 measured barriers on flat faces, mostly of metals, r²SCAN+rVV10's median error is 26% (0.08 eV), more often too high than too low, which misses our mark of 20%. Between cases that share an adatom or a substrate and differ by over 0.1 eV, it has the right order in 169 of 186 pairs, with a mean error of 47% of the mean difference. The measurements have errors too, and those of different laboratories sometimes differ severalfold. Only 9 of them aren't on metals (Ge(001), Si(001), TiO2(110), graphene), and there the median error is 31% (0.09 eV), or 26% in PBEsol.", "Against 26 measured adsorption energies of metal atoms, nearly all on metals, r²SCAN+rVV10's median error is 26% (0.53 eV; always guessing the measured median gives 15%), and it binds too strongly in 21. That misses our mark of 10%.", "A harder search from other starts, begun on another potential, was made for 19 random cases of this sort (4 slower ones, on the less symmetric faces above all, had not ended, and may do worse). It changed 1 of 18 barriers by over 0.03 eV (+0.12 eV), and 3 more had a value in only one of the searches. Rearranged structures are only met by chance, and it met one over 0.1 eV below the usual search's lowest in 4 of those cases. In one its lowest site was 0.1 eV (3%) lower.", "Thicker or wider slabs of this sort weren't tried with an adatom."], "meanings": "An adsorption energy is from the clean slab and the free atom, and is negative where the atom binds. A barrier for hopping is the highest saddle on the lowest route that was found from the adatom's lowest site to a copy of it, less that site's energy. A structure counts as rearranged, and not as a site, if an atom of the slab has left its place, or if the adatom lies over 2 Å below where it would touch the slab from above (by covalent radii).", "doubts": ["Some of these results are doubtful; see the notes after them."], "energies_eV": {"barrier for hopping, in the easiest direction": {"rev-vdW-DF2": 0.58, "r²SCAN+rVV10": 0.449, "RPBE": 0.461}, "adsorption energy": {"rev-vdW-DF2": -2.925, "r²SCAN+rVV10": -2.849, "RPBE": -2.266}}, "agreement_between_methods": ["The barrier for hopping spans 0.131 eV among these 3 methods, or 26% of their mean size.", "The adsorption energy spans 0.659 eV among these 3 methods, or 25% of their mean size.", "They agree on the sign of each energy that more than one of them gives."], "rates_per_second": {"about": "At 25, 100, 250 and 400 °C, for crossing one copy of that saddle from the site that its barrier counts from, by transition-state theory with no tunnelling or recrossing. Every method takes rev-vdW-DF2's prefactors, which treat the adatom alone, on a held slab, as a quantum harmonic oscillator. The prefactors haven't been checked against measurements, and an error of 0.1 eV in a barrier changes a rate 49-fold at 25 °C and 5.6-fold at 400 °C.", "hopping, in the easiest direction": {"prefactor": "3.2e12, 3.2e12, 3.2e12, 3.2e12 (from vibrations of 3.0, 3.7 and 4.2 THz at the site, and 3.3 and 4.6 THz across the saddle)", "rev-vdW-DF2": "5.1e2, 4.7e4, 8.3e6, 1.5e8", "r²SCAN+rVV10": "8.3e4, 2.8e6, 1.5e8, 1.4e9", "RPBE": "5.2e4, 1.9e6, 1.2e8, 1.1e9", "fastest_over_slowest": "1.6e2, 59, 18, 9.6"}}, "routes_in_rev-vdW-DF2": {"barrier for hopping, in the easiest direction": "Routes of this height span the whole plane. On the corrected potential one of them has 2 moves, of 2.8 and 2.8 Å, and advances by (3.0, 3.0) Å."}, "sites_and_saddles_in_rev-vdW-DF2": {"lowest site": {"nearest_neighbours_A": "1 Mo at 2.62, 1 Mo at 2.63, 2 Mo at 2.65", "height_over_the_clean_slab's_outermost_atom_A": 1.27, "most_displaced_atom_of_the_slab": "N, by 0.07 Å", "adatom's_Bader_charge_e": 0.09, "adatom's_Hirshfeld_moment_muB": 3.74, "cell's_moment_muB": 3.35, "change_in_the_work_function_eV": 0.02, "atoms_around_the_adatom_A": "Mn 0.00 0.00 0.00; Mo -1.51 1.51 -1.53; Mo 1.51 -1.51 -1.53; Mo 1.49 1.49 -1.59; Mo -1.50 -1.50 -1.59; N -0.01 3.05 -1.31; N 3.05 -0.01 -1.31; Mo 0.00 0.00 -3.32; N -3.05 0.01 -1.31; N 0.01 -3.05 -1.31; N -1.50 1.50 -3.56; N 1.50 -1.50 -3.56"}, "saddle of the hop": {"energy_over_the_lowest_site_eV": 0.58, "nearest_neighbours_A": "1 N at 2.40, 1 Mo at 2.51, 1 Mo at 2.61", "height_over_the_clean_slab's_outermost_atom_A": 1.74, "most_displaced_atom_of_the_slab": "N, by 0.08 Å", "adatom's_Bader_charge_e": 0.22, "adatom's_Hirshfeld_moment_muB": 4.18, "cell's_moment_muB": 3.89, "change_in_the_work_function_eV": -0.08, "adatom's_rough_share_of_the_motion_along_the_path": 0.98, "atoms_around_the_adatom_A": "Mn 0.00 0.00 0.00; N -0.15 1.56 -1.81; Mo 1.36 0.01 -2.11; Mo -1.68 -0.02 -1.99; N 2.90 -1.49 -1.79; Mo 1.35 -2.96 -2.03; N -3.17 -1.49 -1.74; Mo 1.40 3.05 -2.03; Mo -1.63 -2.97 -2.11; Mo -1.64 3.03 -2.11; Mo -0.15 -1.49 -3.81"}, "other site 1": {"energy_over_the_lowest_site_eV": 0.466, "nearest_neighbours_A": "1 N at 1.97, 1 Mo at 2.66, 1 Mo at 2.95, 1 Mo at 2.96", "height_over_the_clean_slab's_outermost_atom_A": 1.67, "most_displaced_atom_of_the_slab": "N, by 0.26 Å", "adatom's_Bader_charge_e": 0.29, "adatom's_Hirshfeld_moment_muB": 4.23, "cell's_moment_muB": 4.04, "change_in_the_work_function_eV": 0.04, "atoms_around_the_adatom_A": "Mn 0.00 0.00 0.00; N -0.30 0.31 -1.92; Mo 1.23 -1.22 -2.03; Mo -1.83 -1.28 -1.93; Mo 1.29 1.84 -1.93; Mo -1.78 1.79 -2.05; Mo -0.26 0.27 -3.97"}}, "clean_surface": {"work_function_eV": {"rev-vdW-DF2": 4.14, "r²SCAN+rVV10": 3.77, "RPBE": 3.64}, "top_layer's_d_band_centre_from_the_Fermi_level_eV": {"rev-vdW-DF2": {"Mo": -0.27}}, "largest_Hirshfeld_moment_of_an_atom_muB": {"rev-vdW-DF2": 0.0, "r²SCAN+rVV10": 0.51, "RPBE": 0.0}}, "free_atom": {"moment_muB": {"rev-vdW-DF2": 5.0, "r²SCAN+rVV10": 5.0, "RPBE": 5.0}}, "notes_on_the_results": {"doubts": ["The clean slab is magnetic in r²SCAN+rVV10 (up to 0.51 μB on an atom), but not in rev-vdW-DF2 and RPBE. That magnetism may be an error of the functional, which its values then carry."]}, "run_times": ["r²SCAN+rVV10 relaxation of a clean slab (96 atoms): 3,805 s on 16 vCPUs (AMD EPYC).", "rev-vdW-DF2 relaxation of a clean slab, 2 runs (96 atoms): 217 to 707 s each on 16 vCPUs (AMD EPYC).", "search for sites and paths on the learned potential PET-OMat-S v1.0.0 (97 atoms): 140 s on 8 vCPUs (AMD EPYC).", "rev-vdW-DF2 single points that steer the search in the DFT code, 8 runs (97 atoms): 178 to 806 s each on 16 vCPUs (AMD EPYC, Intel Xeon).", "search for sites and paths on the learned potential PET-OMat-S v1.0.0, corrected to the DFT points so far, 5 runs (97 atoms): 104 to 221 s each on 8 vCPUs (AMD EPYC, Intel Xeon).", "rev-vdW-DF2 points that settle a minimum, and its search for lower states, in the DFT code, 2 runs (97 atoms): 530 to 626 s each on 16 vCPUs (Intel Xeon, Intel Xeon 6975P-C).", "rev-vdW-DF2 points that settle a saddle, and its search for lower states, in the DFT code, 4 runs (97 atoms): 1,361 to 2,821 s each on 16 vCPUs (Intel Xeon, Intel Xeon 6975P-C).", "rev-vdW-DF2 single point of a clean slab, with the search for lower states, in the DFT code (96 atoms): 525 s on 16 vCPUs (AMD EPYC).", "rev-vdW-DF2 states of a free atom in the DFT code (1 atoms): 78 s on 8 vCPUs (Intel Xeon).", "rev-vdW-DF2 single points for the adatom's vibrations in the DFT code, 2 runs (97 atoms): 997 to 1,183 s each on 16 vCPUs (AMD EPYC, Intel Xeon 6975P-C).", "r²SCAN+rVV10 single point of a clean slab, with the search for lower states, in the DFT code (96 atoms): 1,159 s on 16 vCPUs (AMD EPYC).", "r²SCAN+rVV10 states of a free atom in the DFT code (1 atoms): 39 s on 8 vCPUs (AMD EPYC).", "r²SCAN+rVV10 points that settle a minimum, and its search for lower states, in the DFT code (97 atoms): 1,049 s on 32 vCPUs (Intel Xeon).", "r²SCAN+rVV10 points that settle a saddle, and its search for lower states, in the DFT code, 2 runs (97 atoms): 2,346 to 5,290 s each on 32 vCPUs (AMD EPYC 9755, Intel Xeon).", "RPBE relaxation of a clean slab, 2 runs (96 atoms): 234 to 774 s each on 16 vCPUs (AMD EPYC).", "RPBE single point of a clean slab, with the search for lower states, in the DFT code (96 atoms): 645 s on 16 vCPUs (AMD EPYC).", "RPBE states of a free atom in the DFT code (1 atoms): 37 s on 8 vCPUs (Intel Xeon).", "RPBE points that settle a minimum, and its search for lower states, in the DFT code (97 atoms): 772 s on 16 vCPUs (AMD EPYC).", "RPBE points that settle a saddle, and its search for lower states, in the DFT code, 2 runs (97 atoms): 1,494 to 1,667 s each on 16 vCPUs (AMD EPYC, Intel Xeon)."]}